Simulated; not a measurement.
{"formula": "Au2CuSi", "space_group": "Imm2", "property": "Bader charges", "method": {"name": "r²SCAN, with Bader's analysis of the density", "program": "our DFT code", "known_error": "In our tests on over 100 crystals, our DFT code's and VASP's mean charges of an element differed by 0.01 e in the median, and by about 0.3 e at most, in perchlorates, where our DFT code's match a calculation with all the electrons."}, "notes": ["A Bader charge is not an oxidation state: in a salt it's usually smaller, and in an alloy it also counts how the atoms share the space.", "Our own script averages the atoms' charges, and gives any maximum of the density on a bond between two like atoms of a non-metal or metalloid to those atoms.", "Electrons between the atoms, as in an electride, count as an atom's unless the density has a maximum there.", "The values leave out spin–orbit coupling."], "structure": {"cell": {"a": 3.782, "b": 7.429, "c": 4.726}, "sites": [["Au", "4d", 0, 0.3082, 0], ["Cu", "2a", 0, 0, 0.2394], ["Si", "2a", 0, 0, 0.7439]], "relaxed_in": "r²SCAN", "starting_structure": "a calculated one from the Alexandria database"}, "values": {"mean_charges_e": {"Au": -0.41, "Cu": 0.19, "Si": 0.64}, "mean_basin_volumes_Å3": {"Au": 20.6, "Cu": 12.1, "Si": 13.1}}, "ground_state": {"method": "r²SCAN", "program": "our DFT code", "energy_above_hull_meV_per_atom": 55, "magnetic_order": "none"}, "run_times": {"this_property": ["Our DFT code, r²SCAN single point with Bader charges (4 atoms, 3,645 k-points): 60 s on 4 vCPUs (AMD EPYC)."]}}